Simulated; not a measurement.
{"formula": "Hg3BrF", "space_group": "Imm2", "property": "spin–orbit splittings at the band edges", "method": {"name": "r²SCAN with spin–orbit coupling", "program": "dft", "known_error": "In our tests on 11 semiconductors with no atom heavier than tellurium, r²SCAN's split-off energies were typically 5% under the measured ones (in Carrier and Wei, arXiv:cond-mat/0403409), while its gaps are usually too narrow, and its spin splittings have had only one test against measurement (Sakano et al., arXiv:1205.3005)."}, "notes": ["The bands, and so the gap, were made self-consistent with spin–orbit coupling, with no atom moved.", "Coordinates of k are in the reciprocal axes of the conventional cell."], "caution": "The crystal's structure or ground state is in some doubt; see the notes after the results.", "structure": {"cell": {"a": 3.991, "b": 8.835, "c": 7.551}, "sites": [["Hg", "2a", 0, 0, 0], ["Hg", "4d", 0, 0.2887, 0.08], ["Br", "2a", 0, 0, 0.439], ["F", "2b", 0, 0.5, 0.2747]], "relaxed_in": "r²SCAN+rVV10", "starting_structure": "a calculated one from the Alexandria database"}, "values": {"r²SCAN_gap_without_the_coupling_eV": 1.05, "r²SCAN_gap_with_the_coupling_eV": 1.07, "valence_top_at": "near k = (0.06, 1, 0)", "conduction_bottom_at": "near k = (0, 0.01, 0.7)", "valence_spin_splitting_meV": 5, "valence_spin_splitting_coefficient_α_eV_Å": 0.22, "conduction_spin_splitting_meV": 7}, "ground_state": {"method": "r²SCAN+rVV10", "program": "dft", "energy_above_hull_meV_per_atom": 103, "magnetic_order": "none"}, "notes_on_the_results": {"notes": ["Without the coupling, neither edge is a threefold level that lies clear of the other bands, so no split-off energy is given.", "Spins at the valence edge: the band's two branches lie 5.0 meV apart. The edge lies 0.098 Å⁻¹ from the zone-boundary point k = (0, 1, 0), where time reversal makes them meet, and 1.4 meV higher than the band there. Near that point they part by 2αk, with a linear coefficient α of 0.22 eV Å along [0 1 0] and next to nothing across it. The edge was found in a direction in which α is under 0.05 eV Å. The spins keep mostly to one axis, along [1 0 0]. Their component along it makes up 98% of their squared length, with each direction of k weighted by its splitting squared. Rashba's pattern makes up 62% of the spins' squared length, with the same weights.", "Spins at the conduction edge: the band's two branches lie 7.4 meV apart. The edge is a valley away from the k-points at which time reversal makes them meet, so it has no linear coefficient. Of such points the band comes nearest to the edge at the zone-boundary point k = (0, 1, 0), 243 meV higher, near which its branches part by 2αk, with α of 0.48 eV Å along [0 1 0], 0.22 along [1 0 0], and next to nothing at right angles to both.", "The remaining notes are on the crystal's structure and ground state.", "The crystal's relaxation moved far from the starting structure.", "The crystal's strongest bonds, judged by their lengths, formed chains before its relaxation, and now form a three-dimensional network.", "At its size, the gap in r²SCAN+rVV10 is typically 20 to 40% too narrow, by our tests, and can be under half the real one."]}, "run_times": {"this_property": ["r²SCAN single point, 2 runs (5 atoms): 10 s (81 k-points) and 22 s (320 k-points) on 4 vCPUs (Intel Xeon).", "r²SCAN single point with band energies, 4 runs (5 atoms, 81 k-points): from 11 s (bands at 12 k-points) to 25 s (bands at 101 k-points) on 4 vCPUs (Intel Xeon), summing to 62 s.", "r²SCAN+SOC single point with band energies (5 atoms, 81 k-points, with a search for the band edges over many further k-points): 19 s on 16 vCPUs (Intel Xeon).", "Together these used 11 vCPU-minutes."]}}